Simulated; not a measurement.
{"formula": "SrAm2(PO4)2", "space_group": "R-3m", "property": "refractive index and optical absorption", "method": {"name": "r²SCAN by independent particles, moved to HSE06's gap, without excitons, local fields, phonons or spin–orbit coupling", "program": "dft", "known_error": "In our test on PbTe, whose gap spin–orbit coupling nearly closes, this method falsely made it a solar cell of 28% efficiency."}, "notes": ["Spin–orbit coupling, which is left out, splits a partly filled f shell, and may change the gap and this spectrum markedly.", "The onsets share the error of HSE06's gap. We have no test on such magnets, and in our tests on four magnetic dioxides of actinides HSE06 missed the measured gap by 0.3 eV on average.", "The remaining notes are on the crystal's structure and ground state.", "Nearly all the compounds of Am from which the hull is built are copies of like elements' compounds, so a missing competing phase is likelier than usual.", "A partly filled 5f shell has several states in r²SCAN, and a calculation can end in one that is up to 0.1 eV per atom above the lowest, with another gap and another ranking of the magnetic orders. In our tests against measurement, r²SCAN bound trivalent americium too weakly, by about 0.8 eV for each Am atom, and tetravalent by 0.4. So it can make americium divalent where it really isn't.", "The ground state's moments on americium are the spins alone, without the orbital moments that spin–orbit coupling brings. In trivalent americium, the usual kind, the orbital moment cancels the spin, so americium may really have no moment.", "r²SCAN puts the filled 5f levels of americium too high and the empty ones too low, so the real gap may be much wider than r²SCAN's, as it was by 1.5 to 2 eV in our tests of three dioxides.", "With spin–orbit coupling a gap in r²SCAN is usually too narrow, so it needn't be nearer the real one than the gap without.", "r²SCAN can choose the wrong magnetic order, or give one to a crystal that really has none."], "caution": "Some of these results are doubtful; see the notes after them.", "values": {"refractive_index_at_long_wavelengths": 1.97, "electronic_permittivity": 3.9, "refractive_index_at_589_nm": 2.08, "refractive_index_at_589_nm_by_polarisation": {"across c": 2.12, "along c": 2.0}, "birefringence_at_long_wavelengths": 0.07, "birefringence_at_589_nm": 0.128, "abbe_number": null, "onset_of_direct_absorption_at_1_per_μm_eV": 2.81, "onset_above_band_gap_eV": 0.28, "onset_of_direct_absorption_at_10_per_μm_eV": 3.0, "direct_absorption_at_589_nm_per_μm": 0, "efficiency_of_an_ideal_solar_cell_0.5_μm_thick_by_direct_absorption_percent": 6.3}, "structure": {"cell": {"a": 5.412, "c": 19.908}, "sites": [["Sr", "3a", 0, 0, 0], ["Am", "6c", 0, 0, 0.2038], ["P", "6c", 0, 0, 0.4054], ["O", "6c", 0, 0, 0.3286], ["O", "18h", 0.1553, 0.8447, 0.5679]], "relaxed_in": "r²SCAN", "starting_structure": "a guess, made by putting other elements into another crystal's structure, with its cell estimated from like compounds, by learned potentials and a fit to DFT's volumes"}, "ground_state": {"method": "r²SCAN", "program": "dft", "energy_above_hull_meV_per_atom": 26, "magnetic_order": "ferromagnetic"}, "notes_on_the_results": {"notes": ["Spin–orbit coupling takes much of r²SCAN's gap, so this spectrum, which lacks it, may be far from the real one.", "Every transition is moved up by 1.32 eV, which makes the least direct gap 2.55 eV, as in HSE06. That is also its band gap, to within 0.02 eV.", "The transition across r²SCAN's least direct gap, at Γ, is forbidden or nearly so: its Kane energy 2|p|²/m is under 0.01 eV. No transition at that point up to 3.0 eV higher has a mean Kane energy of 1 eV.", "Some polarisation reaches 1 per μm at 2.80 eV, and at 3.02 eV all of them do, a spread of 0.22 eV. By axis, it is first reached at 2.80 eV across c and 3.02 eV along c.", "Up to 10 eV, the mean ε₂, smoothed by 0.1 eV, has peaks of 3.4 at 3.5 eV, 1.5 at 5.0 eV, 0.61 at 6.9 eV and 3.2 at 9.8 eV.", "The mean index rises by 0.1369 from 656 to 486 nm, for an Abbe number of 7.9, which doesn't count, since the crystal absorbs at or near those wavelengths.", "Sunlight (AM1.5G) offers 5.8 mA/cm² above the band gap of 2.53 eV, of which a film 500 nm thick on a mirror, with no reflection at its front, absorbs 3.1. With only the radiative loss of a perfect absorber with that gap, a film's efficiency would be 6.3%. That is as uncertain as the absorption near the edge.", "The shift exceeds the gap that it corrects, so the strength of the absorption near the edge is uncertain. Where that absorption is strong, the index is uncertain too, even at long wavelengths. In a magnet one shift for all transitions is crude, and those within an ion's own shell, which colour many such crystals, are missing. Local fields, which are strong in a molecule or a molecular ion, would lower the index most along its bonds, and can halve the birefringence. With Am, spin–orbit coupling could lower the edge by anything from almost nothing to about 1.2 eV, and no value from this spectrum is corrected for that. If p, d or f levels of Am form a band edge, spin–orbit coupling mixes them, which can brighten a weak or forbidden transition, though not one that parity forbids, and can shrink the spread between polarisations. r²SCAN misplaces the f levels of Am, so the transitions from or to them are unreliable."]}, "run_times": {"this_property": ["HSE06 single point with band energies (13 atoms, 50 k-points, bands at 5 k-points, spin-polarised): 2.2 min on 16 vCPUs (Intel Xeon).", "PBEsol+U single point (13 atoms, 16 k-points, spin-polarised): 7 s on 4 vCPUs (Intel Xeon).", "HSE06 single point (13 atoms, 50 k-points, spin-polarised): 1.7 min on 16 vCPUs (Intel Xeon).", "r²SCAN single point with independent-particle optics, 2 runs (13 atoms, 242 k-points, spin-polarised): 64 s (1 k-point for the optics, 46 empty bands) and 30 min (67 empty bands, k·p interpolation between the k-points) on 4 vCPUs (Intel Xeon).", "Together these used 3.1 vCPU-hours."]}}